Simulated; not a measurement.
{"material": "amorphous ZrO₂", "defect": "O vacancy", "method": "These results are calculated by density functional theory, in the hybrid HSE06 unless a key names another functional. The film is modelled by 6 periodic cells, with no surface, which were chosen from 12 for a low energy and a wide gap. First the learned potential PET-MAD-S 1.6 quenched them from the melt at about 70 K/ps, with springs to keep hot anions from pairing. r²SCAN then aged each by keeping whichever of over 100 local disturbances lowered it, and r²SCAN+rVV10 relaxed it to zero stress. Plain r²SCAN then relaxed its atoms once more. Each site is a random O atom of a cell. The film only relaxes about the defect, and isn't melted or annealed with it. The search can move the defect by a bond or more, and to another place at each charge. Our plane-wave PAW DFT code relaxed each charge at fixed volume and spin, first in r²SCAN (500 eV) from distorted starts and from the neighbouring charges' structures, and then in HSE06 (450 eV) from the best of those, at Γ. Spin–orbit coupling and zero-point motion are left out. Charged cells have Kumagai and Oba's correction, and vertical levels that of Gake et al., both in our own code, with the film's dielectric constants from perturbation theory in r²SCAN, at Γ in one to three of its cells.", "known_error": "In our tests, mostly on vacancies, H and main-group guests in oxides and nitrides, a site's thermodynamic level in HSE06 moved by 0.05 eV in VASP at the same structures (root mean square), by 0.2 in a cell four times as large, and by 0.2 with 60% more starts, which moved a mean of six sites by 0.1. Most hardly moved, and a few by 1 eV or more. Those starts moved HSE06's vertical levels by 0.4 eV, and formation energies in both HSE06 and r²SCAN by 0.2, apart from two sites in Si₃N₄. Where we compared them, HSE06's gaps of such cells lay from about 1.5 eV under measured ones (SiO₂ and AlN) to about 1 over (Nb₂O₅), so whether a level near an edge is in a real film's gap isn't settled.", "check_against_measurements": "In HSE06, eleven vertical levels in amorphous oxides were 0.9 eV from measured absorption, photoemission and detrapping energies (root mean square), which misses our bar of 0.6, though an absorption also has the attraction that these leave out. The error in a change was 1.2 eV, against 2.1 for predicting none. HSE06's thermodynamic levels in two silicate glasses failed against redox potentials in melts: under 80% of pairs were in order, and changes were worse than predicting none. A melt compensates each charge and these cells don't, and the errors follow the defect's charge, by about 1 eV for each unit.", "definitions": "A level is the Fermi level at which two relaxed charges are equal in energy, whatever barrier lies between them. A vertical level keeps the atoms of its first charge, and has no attraction between electron and hole. Each method's edges are its own highest filled and lowest empty levels of the same cell with nothing added. They can be tail states, and they and the film's own traps can lie on the miscoordinated atoms that a fast quench leaves. U is the level at which a charge gains an electron less that at which it loses one. It is given only at sites where every carrier is on or beside the defect, so its mean needn't be the difference of the mean levels. A carrier counts as spread if under about half of it lies in a sphere of 15 atoms' volume. So small a cell can't hold a shallow, hydrogen-like state. A state with no unpaired electron is spin-restricted. Each method has its own state of each charge, which is the lowest that it found, except that one with a spread carrier has to be 0.7 eV lower to count, and one with a carrier trapped elsewhere 0.5 eV. Charges that weren't tried can be lower, as the film itself can trap further carriers. A bond is any contact within 0.45 Å of the covalent radii's sum that no third atom bridges at over 80°. Formation energies have the Fermi level at the method's own valence edge, and exchange atoms with O₂ molecules. They leave out what the glass itself gained, where undoing the defect shows a gain. That as first relaxed is of the vacancy where it was made, with no search. An atom's spin or share is that in its Voronoi cell.", "charges_tried": ["+2", "+1", "0", "−1", "−2"], "site": "5 of 12", "place_angstrom": [2.51, 10.11, 5.38], "bonds_of_the_O_that_was_there_in_r2scan": "Zr at 2.15, Zr at 2.17, Zr at 2.17, Zr at 2.20 Å", "the_host_cells_atoms_by_number_of_bonds_in_r2scan": {"O": {"2": 2, "3": 42, "4": 27, "5": 1}, "Zr": {"5": 1, "6": 13, "7": 16, "8": 6}}, "structure_before_relaxing_made_from_the_r2scan_host": {"lattice_angstrom": [[11.204, 0.225, 0.148], [0.222, 10.818, -0.21], [0.147, -0.21, 11.094]], "positions_angstrom": {"O1": [10.89, 10.2, 6.5], "O2": [0.36, 4.47, 8.98], "O3": [2.7, 1.7, 4.26], "O4": [1.97, 10.28, 7.81], "O5": [10.08, 2.82, 10.54], "O6": [5.48, 2.83, 4.78], "O7": [5.04, 0.45, 3.21], "O8": [6.17, 8.89, 4.09], "O9": [1.92, 9.09, 10.5], "O10": [4.14, 3.15, 9.76], "O11": [0.84, 1.11, 2.37], "O12": [7.77, 1.85, 2.73], "O13": [2.63, 1.55, 0.39], "O14": [1.19, 3.8, 0.32], "O15": [4.67, 7.08, 9.78], "O16": [3.24, 2.9, 6.46], "O17": [1.28, 7.68, 4.29], "O18": [2.52, 5.21, 7.84], "O19": [7.47, 0.06, 6.06], "O20": [2.7, 5.44, 1.47], "O21": [10.28, 1.81, 4.56], "O22": [6.87, 7.38, 0.7], "O23": [0.3, 4.13, 6.04], "O24": [10.19, 2.56, 7.76], "O25": [10.8, 9.93, 1.43], "O26": [4.38, 7.54, 1.71], "O27": [7.12, 6.85, 3.22], "O28": [11.03, 7.25, 10.78], "O29": [4.79, 0.23, 5.97], "O30": [9.69, 4.94, 4.52], "O31": [9.7, 10.87, 9.05], "O32": [9.7, 5.46, 0.85], "O33": [10.07, 2.91, 2.05], "O34": [9.14, 7.84, 1.9], "O35": [2.15, 5.13, 4.26], "O36": [9.0, 8.88, 10.55], "O37": [9.23, 0.97, 0.76], "O38": [6.36, 2.26, 7.9], "O39": [8.51, 8.19, 6.68], "O40": [6.8, 10.05, 9.03], "O41": [8.43, 10.26, 3.4], "O42": [9.81, 7.74, 4.38], "O43": [4.18, 0.34, 8.48], "O44": [7.2, 5.64, 5.64], "O45": [0.42, 6.78, 6.59], "O46": [3.89, 7.79, 4.62], "O47": [4.35, 9.53, 10.66], "O48": [1.83, 1.82, 8.64], "O49": [10.95, 10.18, 3.94], "O50": [1.6, 7.66, 1.62], "O51": [2.91, 10.03, 2.82], "O52": [8.48, 4.42, 7.31], "O53": [7.82, 2.66, 5.45], "O54": [4.72, 5.53, 3.45], "O55": [4.66, 5.13, 5.95], "O56": [5.74, 7.42, 6.9], "O57": [7.32, 7.23, 9.29], "O58": [0.99, 1.46, 6.32], "O59": [2.79, 7.69, 7.61], "O60": [0.53, 0.34, 10.2], "O61": [7.14, 1.96, 10.75], "O62": [0.31, 8.46, 8.47], "O63": [6.81, 9.99, 0.74], "O64": [9.6, 6.25, 8.82], "O65": [7.54, 4.67, 2.09], "O66": [2.15, 6.25, 10.26], "O67": [5.98, 4.94, 8.21], "O68": [3.77, 3.03, 2.38], "O69": [11.19, 6.23, 2.79], "O70": [7.97, 4.44, 10.28], "O71": [5.27, 4.54, 0.44], "Zr72": [6.42, 3.89, 6.37], "Zr73": [3.07, 7.94, 0.08], "Zr74": [6.74, 1.24, 4.27], "Zr75": [5.82, 5.89, 1.76], "Zr76": [6.13, 8.51, 10.31], "Zr77": [9.62, 4.12, 9.04], "Zr78": [8.42, 3.24, 0.89], "Zr79": [3.2, 1.03, 2.34], "Zr80": [0.26, 2.06, 0.53], "Zr81": [7.96, 0.06, 10.62], "Zr82": [11.11, 0.8, 8.26], "Zr83": [11.08, 8.49, 2.81], "Zr84": [0.84, 6.49, 8.65], "Zr85": [8.92, 6.85, 10.73], "Zr86": [10.99, 9.47, 10.43], "Zr87": [6.07, 3.49, 9.68], "Zr88": [9.68, 0.8, 2.75], "Zr89": [4.27, 6.28, 7.85], "Zr90": [3.67, 3.69, 4.51], "Zr91": [6.09, 0.3, 7.6], "Zr92": [0.67, 5.75, 0.69], "Zr93": [7.34, 8.83, 2.36], "Zr94": [0.93, 0.61, 4.47], "Zr95": [1.55, 3.49, 7.53], "Zr96": [9.26, 9.5, 5.44], "Zr97": [7.84, 6.55, 7.5], "Zr98": [3.29, 3.73, 0.51], "Zr99": [2.96, 0.88, 6.88], "Zr100": [2.69, -0.08, 9.9], "Zr101": [9.7, 3.31, 5.79], "Zr102": [1.42, 8.63, 6.53], "Zr103": [9.01, 5.92, 2.86], "Zr104": [5.75, 6.85, 4.9], "Zr105": [2.85, 6.77, 3.14], "Zr106": [4.32, 9.78, 4.24], "Zr107": [0.25, 5.83, 4.84]}}, "gap_in_hse06_ev": 5.26, "gap_in_r2scan_ev": 4.09, "levels": [{"charges": "+2/+1", "above_valence_edge_in_hse06_ev": 4.15, "below_conduction_edge_in_hse06_ev": 1.11, "above_valence_edge_in_r2scan_ev": 3.3}, {"charges": "+1/0", "above_valence_edge_in_hse06_ev": 4.41, "below_conduction_edge_in_hse06_ev": 0.85, "above_valence_edge_in_r2scan_ev": 3.68}, {"charges": "0/−1", "above_valence_edge_in_hse06_ev": 4.78, "below_conduction_edge_in_hse06_ev": 0.48, "above_valence_edge_in_r2scan_ev": 3.96}, {"charges": "−1/−2", "above_valence_edge_in_hse06_ev": 4.99, "below_conduction_edge_in_hse06_ev": 0.27, "above_valence_edge_in_r2scan_ev": 4.13}], "vertical_levels": [{"from_charge": "+2", "to_charge": "+1", "above_valence_edge_in_hse06_ev": 5.03, "below_conduction_edge_in_hse06_ev": 0.23}, {"from_charge": "+1", "to_charge": "+2", "above_valence_edge_in_hse06_ev": 3.11, "below_conduction_edge_in_hse06_ev": 2.15}, {"from_charge": "0", "to_charge": "+1", "above_valence_edge_in_hse06_ev": 2.42, "below_conduction_edge_in_hse06_ev": 2.84}, {"from_charge": "−1", "to_charge": "0", "above_valence_edge_in_hse06_ev": 3.97, "below_conduction_edge_in_hse06_ev": 1.29}, {"from_charge": "−2", "to_charge": "−1", "above_valence_edge_in_hse06_ev": 4.37, "below_conduction_edge_in_hse06_ev": 0.89}], "u_by_charge_in_hse06_ev": {"+1": 0.26, "0": 0.37, "−1": 0.21}, "neutral_formation_energy_as_first_relaxed_in_hse06_ev": 5.84, "neutral_formation_energy_as_first_relaxed_in_r2scan_ev": 6.03, "states_in_hse06": [{"charge": "+2", "unpaired_electrons": 0, "lowest_of_the_charges_tried_at_fermi_levels": "below 4.15 eV", "formation_energy_in_hse06_ev": -2.72, "formation_energy_in_r2scan_ev": -0.98, "correction_included_in_hse06_ev": 0.14, "O_atoms_that_moved_over_1.2_angstrom_and_may_have_moved_the_defect": 2, "unpaired_electrons_tried_in_either_method": [0], "starts": {"HSE06": 1, "r²SCAN": 10}, "largest_force_ev_per_angstrom": 0.012, "relaxed_positions_of_atoms_that_moved_over_0.15_angstrom": {"O1": [10.99, 9.92, 6.67], "O3": [2.58, 2.03, 4.06], "O4": [2.57, 10.17, 5.25], "O9": [1.86, 8.92, 10.32], "O10": [4.12, 3.46, 9.71], "O11": [0.55, 1.14, 2.25], "O14": [1.27, 4.02, 0.7], "O20": [3.65, 5.97, 1.29], "O22": [6.67, 7.38, 0.75], "O26": [4.06, 8.29, 2.22], "O28": [11.06, 7.36, 10.49], "O31": [9.88, 10.73, 9.09], "O32": [9.66, 5.64, 0.75], "O33": [9.96, 3.03, 2.01], "O45": [0.43, 6.91, 6.68], "O46": [3.79, 7.84, 4.87], "O50": [1.5, 7.51, 1.63], "O51": [2.73, 10.5, 2.79], "O54": [4.76, 5.69, 3.57], "O59": [2.66, 7.57, 7.75], "O62": [1.97, 10.13, 7.79], "O66": [2.17, 6.07, 10.41], "O68": [3.8, 3.33, 2.33], "O70": [7.97, 4.3, 10.23], "O71": [5.5, 4.31, 0.48], "Zr79": [3.41, 1.33, 2.29], "Zr80": [0.27, 2.22, 0.58], "Zr84": [1.09, 6.35, 8.61], "Zr86": [11.03, 9.6, 10.69], "Zr92": [0.45, 5.88, 0.67], "Zr94": [1.01, 0.7, 4.3], "Zr98": [3.37, 4.09, 0.43], "Zr102": [1.66, 8.58, 6.32], "Zr106": [4.23, 9.72, 3.96]}}, {"charge": "+1", "unpaired_electrons": 1, "carriers": "on or beside the defect", "lowest_of_the_charges_tried_at_fermi_levels": "above 4.15 eV and below 4.41 eV", "formation_energy_in_hse06_ev": 1.43, "formation_energy_in_r2scan_ev": 2.33, "correction_included_in_hse06_ev": 0.0, "O_atoms_that_moved_over_1.2_angstrom_and_may_have_moved_the_defect": 2, "atoms_with_most_spin": [{"atom": "Zr84", "spin": 0.34, "from_where_the_vacancy_was_made_angstrom": 5.1, "bonds": "O at 2.12, O at 2.13, O at 2.16, O at 2.16, O at 2.17, O at 2.25 Å"}, {"atom": "Zr102", "spin": 0.21, "from_where_the_vacancy_was_made_angstrom": 2.1, "bonds": "O at 2.02, O at 2.10, O at 2.17, O at 2.18, O at 2.18, O at 2.30, O at 2.86 Å"}], "other_minima": [{"uncorrected_energy_over_this_in_hse06_ev": 1.1, "unpaired_electrons": 1}], "unpaired_electrons_tried_in_either_method": [1], "starts": {"HSE06": 3, "r²SCAN": 17}, "largest_force_ev_per_angstrom": 0.016, "relaxed_positions_of_atoms_that_moved_over_0.15_angstrom": {"O1": [10.92, 9.99, 6.64], "O3": [2.57, 2.04, 4.05], "O4": [2.54, 10.16, 5.28], "O9": [1.88, 8.83, 10.28], "O10": [4.12, 3.45, 9.71], "O11": [0.55, 1.12, 2.25], "O14": [1.27, 3.97, 0.71], "O20": [3.7, 6.0, 1.31], "O22": [6.67, 7.38, 0.75], "O26": [4.06, 8.32, 2.21], "O28": [11.06, 7.3, 10.57], "O31": [9.85, 10.75, 9.08], "O32": [9.62, 5.59, 0.77], "O46": [3.83, 7.85, 4.84], "O50": [1.51, 7.47, 1.64], "O51": [2.73, 10.51, 2.81], "O54": [4.77, 5.69, 3.58], "O62": [1.96, 10.19, 7.8], "O64": [9.43, 6.2, 8.84], "O66": [2.21, 5.97, 10.48], "O68": [3.76, 3.35, 2.28], "O71": [5.5, 4.35, 0.45], "Zr73": [3.09, 7.91, 0.24], "Zr79": [3.39, 1.34, 2.27], "Zr84": [1.15, 6.5, 8.68], "Zr86": [11.03, 9.52, 10.61], "Zr92": [0.43, 5.83, 0.68], "Zr94": [1.01, 0.68, 4.31], "Zr98": [3.35, 4.18, 0.39], "Zr102": [1.55, 8.58, 6.41], "Zr105": [2.96, 6.87, 3.24], "Zr106": [4.23, 9.74, 3.99]}}, {"charge": "0", "unpaired_electrons": 0, "carriers": "on or beside the defect", "lowest_of_the_charges_tried_at_fermi_levels": "above 4.41 eV and below 4.78 eV", "formation_energy_in_hse06_ev": 5.84, "formation_energy_in_r2scan_ev": 6.01, "other_minima": [{"uncorrected_energy_over_this_in_hse06_ev": 0.09, "unpaired_electrons": 0}], "unpaired_electrons_tried_in_either_method": [0, 2], "starts": {"HSE06": 2, "r²SCAN": 25}, "largest_force_ev_per_angstrom": 0.019, "relaxed_positions_of_atoms_that_moved_over_0.15_angstrom": {"O51": [2.74, 10.16, 3.11]}}, {"charge": "−1", "unpaired_electrons": 1, "carriers": "on or beside the defect", "lowest_of_the_charges_tried_at_fermi_levels": "above 4.78 eV and below 4.99 eV", "formation_energy_in_hse06_ev": 10.62, "formation_energy_in_r2scan_ev": 9.97, "correction_included_in_hse06_ev": 0.14, "atoms_with_most_spin": [{"atom": "Zr99", "spin": 0.22, "from_where_the_vacancy_was_made_angstrom": 2.1, "bonds": "O at 2.10, O at 2.12, O at 2.13, O at 2.14, O at 2.15, O at 2.31 Å"}, {"atom": "Zr94", "spin": 0.18, "from_where_the_vacancy_was_made_angstrom": 2.1, "bonds": "O at 2.02, O at 2.12, O at 2.13, O at 2.20, O at 2.21, O at 2.26 Å"}, {"atom": "Zr106", "spin": 0.14, "from_where_the_vacancy_was_made_angstrom": 2.0, "bonds": "O at 2.01, O at 2.06, O at 2.06, O at 2.12, O at 2.18 Å"}, {"atom": "Zr102", "spin": 0.1, "from_where_the_vacancy_was_made_angstrom": 2.2, "bonds": "O at 2.00, O at 2.12, O at 2.13, O at 2.17, O at 2.23, O at 2.42 Å"}], "other_minima": [{"uncorrected_energy_over_this_in_hse06_ev": -0.05, "unpaired_electrons": 1, "carriers": "some trapped elsewhere in the film"}], "unpaired_electrons_tried_in_either_method": [1], "starts": {"HSE06": 2, "r²SCAN": 30}, "largest_force_ev_per_angstrom": 0.024, "relaxed_positions_of_atoms_that_moved_over_0.15_angstrom": {"O3": [2.46, 2.09, 3.92], "O10": [4.2, 3.01, 9.81], "O11": [0.66, 1.03, 2.24], "O51": [2.76, 10.25, 3.07], "O68": [4.01, 3.04, 2.22], "O71": [5.21, 4.72, 0.31]}}, {"charge": "−2", "unpaired_electrons": 0, "carriers": "on or beside the defect", "lowest_of_the_charges_tried_at_fermi_levels": "above 4.99 eV", "formation_energy_in_hse06_ev": 15.61, "formation_energy_in_r2scan_ev": 14.1, "correction_included_in_hse06_ev": 0.42, "other_minima": [{"uncorrected_energy_over_this_in_hse06_ev": -0.14, "unpaired_electrons": 0, "carriers": "some trapped elsewhere in the film"}], "unpaired_electrons_tried_in_either_method": [0], "starts": {"HSE06": 2, "r²SCAN": 20}, "largest_force_ev_per_angstrom": 0.014, "relaxed_positions_of_atoms_that_moved_over_0.15_angstrom": {"O3": [2.43, 2.18, 3.78], "O10": [4.21, 2.99, 9.81], "O11": [0.6, 1.01, 2.21], "O16": [3.17, 2.86, 6.27], "O18": [2.61, 5.09, 7.89], "O29": [4.87, 0.14, 6.07], "O51": [2.77, 10.26, 2.99], "O58": [1.01, 1.31, 6.29], "O59": [2.7, 7.58, 7.67], "O68": [4.11, 3.04, 2.16], "O71": [5.2, 4.77, 0.27], "Zr79": [3.35, 1.15, 2.34], "Zr94": [1.11, 0.59, 4.39], "Zr106": [4.19, 9.84, 4.36]}}]}